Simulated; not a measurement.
{"formula": "BaMnS2", "space_group": "Pnma", "property": "infrared spectrum", "method": {"name": "r²SCAN+rVV10, from the harmonic vibrations at Γ and the Born charges, with those charges from Berry phases, and with the electronic permittivity in HSE06", "program": "dft", "known_error": "In our tests of r²SCAN on 200 measured infrared and Raman lines of 41 crystals, half of the frequencies were within 1.6% and nine in ten within 7%, soft ones worst, but no intensity was compared with a measurement; none of those tests was on a magnet."}, "notes": ["By symmetry, the optical modes are 8Ag + 4B1g + 8B2g + 4B3g, seen in Raman spectra alone; 7B1u + 3B2u + 7B3u, seen in infrared spectra alone; and 4Au, seen in neither.", "The magnetic order has less symmetry than the atoms, and the modes are averaged over its domains, so any splitting that it causes is left out.", "The lines are at their harmonic, transverse frequencies. Stability away from Γ wasn't calculated. Intensities are areas, averaged over directions and for a mole of the formula as it's written. A relative one has the largest as 100, and is null where symmetry forbids the line. Brackets give the direction of the field that is absorbed. Only the main shares of the kinetic energy are given. A line with no motion named may still stretch bonds.", "The remaining notes are on the crystal's structure and ground state.", "Without a U, the gap in r²SCAN+rVV10 of a compound with moments on an open d shell can be several times too narrow.", "r²SCAN+rVV10 can choose the wrong magnetic order, or give one to a crystal that really has none."], "caution": "Some of these results are doubtful; see the notes after them.", "values": {"infrared_active_lines": 17, "strongest_line_cm-1": 302, "its_intensity_km_per_mol": 328, "total_intensity_km_per_mol": 1284, "highest_polar_longitudinal_frequency_cm-1": 411, "lines": [{"frequency_cm-1": 9, "symmetry": "Ag", "relative_intensity": null, "raman_active": true, "kinetic_energy": "Ba 78%"}, {"frequency_cm-1": 27, "symmetry": "B3u (∥ a)", "relative_intensity": 20, "raman_active": false, "kinetic_energy": "S 65%, Ba 27%"}, {"frequency_cm-1": 62, "symmetry": "B1g", "relative_intensity": null, "raman_active": true, "kinetic_energy": "Ba 84%"}, {"frequency_cm-1": 65, "symmetry": "Ag", "relative_intensity": null, "raman_active": true, "kinetic_energy": "S 49%, Mn 48%"}, {"frequency_cm-1": 66, "symmetry": "B1u (∥ c)", "relative_intensity": 0, "raman_active": false, "kinetic_energy": "S 56%, Ba 44%"}, {"frequency_cm-1": 69, "symmetry": "B2g", "relative_intensity": null, "raman_active": true, "kinetic_energy": "Ba 92%"}, {"frequency_cm-1": 71, "symmetry": "Au", "relative_intensity": null, "raman_active": false, "kinetic_energy": "Ba 69%, Mn 20%"}, {"frequency_cm-1": 79, "symmetry": "B2g", "relative_intensity": null, "raman_active": true, "kinetic_energy": "Ba 76%"}, {"frequency_cm-1": 80, "symmetry": "B1u (∥ c)", "relative_intensity": 0, "raman_active": false, "kinetic_energy": "Ba 52%, S 42%"}, {"frequency_cm-1": 80, "symmetry": "B3g", "relative_intensity": null, "raman_active": true, "kinetic_energy": "Ba 85%"}, {"frequency_cm-1": 87, "symmetry": "Ag", "relative_intensity": null, "raman_active": true, "kinetic_energy": "Ba 86%"}, {"frequency_cm-1": 89, "symmetry": "B1g", "relative_intensity": null, "raman_active": true, "kinetic_energy": "Mn 71%, S 27%"}, {"frequency_cm-1": 96, "symmetry": "B3u (∥ a)", "relative_intensity": 0, "raman_active": false, "kinetic_energy": "Ba 89%"}, {"frequency_cm-1": 100, "symmetry": "B2u (∥ b)", "relative_intensity": 3, "raman_active": false, "kinetic_energy": "Mn 50%, Ba 32%, S 18%"}, {"frequency_cm-1": 103, "symmetry": "B3g", "relative_intensity": null, "raman_active": true, "kinetic_energy": "Mn 63%, S 22%, Ba 15%"}, {"frequency_cm-1": 103, "symmetry": "Au", "relative_intensity": null, "raman_active": false, "kinetic_energy": "Mn 52%, Ba 31%, S 17%"}, {"frequency_cm-1": 108, "symmetry": "B2g", "relative_intensity": null, "raman_active": true, "kinetic_energy": "Mn 50%, S 33%, Ba 16%"}, {"frequency_cm-1": 119, "symmetry": "B3u (∥ a)", "relative_intensity": 5, "raman_active": false, "kinetic_energy": "Mn 50%, S 41%"}, {"frequency_cm-1": 123, "symmetry": "B2g", "relative_intensity": null, "raman_active": true, "kinetic_energy": "S 89%"}, {"frequency_cm-1": 127, "symmetry": "B1u (∥ c)", "relative_intensity": 25, "raman_active": false, "kinetic_energy": "Ba 44%, Mn 35%, S 21%"}, {"frequency_cm-1": 142, "symmetry": "Ag", "relative_intensity": null, "raman_active": true, "kinetic_energy": "S 68%, Mn 24%"}, {"frequency_cm-1": 143, "symmetry": "Au", "relative_intensity": null, "raman_active": false, "kinetic_energy": "S 100%"}, {"frequency_cm-1": 144, "symmetry": "B3g", "relative_intensity": null, "raman_active": true, "kinetic_energy": "S 100%"}, {"frequency_cm-1": 163, "symmetry": "B2u (∥ b)", "relative_intensity": 44, "raman_active": false, "kinetic_energy": "S 85%"}, {"frequency_cm-1": 163, "symmetry": "B1g", "relative_intensity": null, "raman_active": true, "kinetic_energy": "S 85%"}, {"frequency_cm-1": 167, "symmetry": "B3u (∥ a)", "relative_intensity": 36, "raman_active": false, "kinetic_energy": "S 89%"}, {"frequency_cm-1": 167, "symmetry": "Ag", "relative_intensity": null, "raman_active": true, "kinetic_energy": "S 89%"}, {"frequency_cm-1": 179, "symmetry": "B3u (∥ a)", "relative_intensity": 0, "raman_active": false, "kinetic_energy": "Mn 68%, S 25%"}, {"frequency_cm-1": 180, "symmetry": "Ag", "relative_intensity": null, "raman_active": true, "kinetic_energy": "S 45%, Mn 42%"}, {"frequency_cm-1": 193, "symmetry": "B1u (∥ c)", "relative_intensity": 0, "raman_active": false, "kinetic_energy": "Mn 94%"}, {"frequency_cm-1": 194, "symmetry": "B2g", "relative_intensity": null, "raman_active": true, "kinetic_energy": "Mn 89%"}, {"frequency_cm-1": 224, "symmetry": "B1u (∥ c)", "relative_intensity": 70, "raman_active": false, "kinetic_energy": "S 76%, Mn 22%"}, {"frequency_cm-1": 229, "symmetry": "B2g", "relative_intensity": null, "raman_active": true, "kinetic_energy": "S 90%"}, {"frequency_cm-1": 250, "symmetry": "B1u (∥ c)", "relative_intensity": 10, "raman_active": false, "kinetic_energy": "S 93%"}, {"frequency_cm-1": 262, "symmetry": "Ag", "relative_intensity": null, "raman_active": true, "kinetic_energy": "S 52%, Mn 48%", "motion": "stretches Mn–S"}, {"frequency_cm-1": 264, "symmetry": "B2g", "relative_intensity": null, "raman_active": true, "kinetic_energy": "S 82%, Mn 16%"}, {"frequency_cm-1": 287, "symmetry": "B3u (∥ a)", "relative_intensity": 0, "raman_active": false, "kinetic_energy": "S 65%, Mn 31%", "motion": "stretches Mn–S"}, {"frequency_cm-1": 301, "symmetry": "Au", "relative_intensity": null, "raman_active": false, "kinetic_energy": "S 71%, Mn 28%", "motion": "stretches Mn–S"}, {"frequency_cm-1": 302, "symmetry": "B2u (∥ b)", "relative_intensity": 100, "raman_active": false, "kinetic_energy": "S 72%, Mn 28%", "motion": "stretches Mn–S"}, {"frequency_cm-1": 305, "symmetry": "B3g", "relative_intensity": null, "raman_active": true, "kinetic_energy": "S 73%, Mn 26%", "motion": "stretches Mn–S"}, {"frequency_cm-1": 306, "symmetry": "B1g", "relative_intensity": null, "raman_active": true, "kinetic_energy": "S 74%, Mn 26%", "motion": "stretches Mn–S"}, {"frequency_cm-1": 353, "symmetry": "Ag", "relative_intensity": null, "raman_active": true, "kinetic_energy": "S 80%, Mn 20%", "motion": "stretches Mn–S"}, {"frequency_cm-1": 353, "symmetry": "B3u (∥ a)", "relative_intensity": 59, "raman_active": false, "kinetic_energy": "S 80%, Mn 20%", "motion": "stretches Mn–S"}, {"frequency_cm-1": 399, "symmetry": "B1u (∥ c)", "relative_intensity": 21, "raman_active": false, "kinetic_energy": "S 85%", "motion": "stretches Mn–S"}, {"frequency_cm-1": 407, "symmetry": "B2g", "relative_intensity": null, "raman_active": true, "kinetic_energy": "S 83%, Mn 17%", "motion": "stretches Mn–S"}]}, "structure": {"cell": {"a": 6.96, "b": 4.102, "c": 13.968}, "sites": [["Ba", "4c", 0.2487, 0.25, 0.1261], ["Mn", "4c", 0.2506, 0.25, 0.8626], ["S", "4c", 0.001, 0.25, 0.7497], ["S", "4c", 0.2502, 0.25, 0.451]], "relaxed_in": "r²SCAN+rVV10", "starting_structure": "a calculated one from the Materials Project"}, "ground_state": {"method": "r²SCAN+rVV10", "program": "dft", "energy_above_hull_meV_per_atom": 0, "magnetic_order": "antiferromagnetic"}, "notes_on_the_results": {"notes": ["The field's k-mesh was a little too coarse. So HSE06's response is corrected by half of the change that PBEsol+U shows from that mesh to a converged one, since HSE06's electronic permittivity changed by about that share in our tests. Uncorrected, the mean electronic permittivity is 5.00. In our tests HSE06's electronic permittivity was 5% below the measured one in MnO, and 7 to 25% below PBEsol+U's in four oxides.", "The Born charges, as means over directions and each element's atoms, are 2.72 for Ba, 1.75 for Mn and −2.23 for S.", "The polar mode at 27 cm⁻¹ is so soft that a small error in the forces would move it far.", "The lowest vibration at Γ, at 9 cm⁻¹, is too near zero to tell whether the crystal would distort.", "The remaining notes are on the crystal's structure and ground state.", "The crystal's structure is within 0.1 Å of space group Cmcm."]}, "run_times": {"this_property": ["r²SCAN+rVV10 finite-difference Γ-point phonons with their ground state (32 atoms, 24 k-points, spin-polarised): 71 min on 16 vCPUs (AMD EPYC).", "r²SCAN+rVV10 single point with Berry-phase polarisation, 49 runs (32 atoms, 60 k-points, spin-polarised): 5.2 to 18 min each on 16 vCPUs, summing to 7.4 h.", "HSE06 single point (32 atoms, 6 k-points, spin-polarised): 6.7 min on 16 vCPUs (AMD EPYC).", "HSE06 DFPT permittivity and Born charges with their ground state (32 atoms, 6 k-points, spin-polarised): 47 min on 32 vCPUs (AMD EPYC).", "PBEsol+U single point, 2 runs (32 atoms, spin-polarised): 25 s (18 k-points) and 53 s (48 k-points) on 16 vCPUs (AMD EPYC).", "PBEsol+U single point with band energies, 2 runs (32 atoms, 48 k-points, spin-polarised): 51 s (bands at 5 k-points) and 85 s (bands at 46 k-points) on 16 vCPUs (AMD EPYC).", "PBEsol+U DFPT permittivity and Born charges with their ground state (32 atoms, 6 k-points, spin-polarised): 3.2 min on 16 vCPUs (AMD EPYC).", "PBEsol+U DFPT permittivity and Born charges with their ground state (32 atoms, 24 k-points, 48-point k-mesh for the field's response in a reduced basis, spin-polarised): 8.4 min on 32 vCPUs (AMD EPYC).", "Together these used 170 vCPU-hours."]}}